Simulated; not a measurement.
{"formula": "KSrTbBr6", "space_group": "P-31c", "property": "relaxed structure and formation energy", "method": {"name": "r²SCAN+rVV10", "program": "our DFT code"}, "notes": ["A learned potential took the relaxation's first steps, and DFT finished it. No distortion of lower symmetry was looked for, except any that an order of spins or orbitals brings, so the crystal may be unstable against one.", "The hull is built from a list of measured and predicted phases of these elements, in the same method. Most of those were relaxed by a learned potential and then loosely by DFT, which in a few left the potential's cell as it was.", "Our list of phases has no other structure of this formula, so none was compared.", "Tb is calculated as trivalent, with its 4f electrons held in the core, so their moment and levels are left out. Its PAW file is pslibrary's, regenerated with an added f projector that was set by agreement with VASP.", "Holding 4f in the core leaves false steps in formation energy from one lanthanide to the next. The energy above the hull mostly cancels these steps. A frozen 4f shell overstates the lanthanides' contraction. In our r²SCAN tests against measured cells, insulators' volumes were typically 2% too large with Pr or Nd and 1 to 2% too small with Dy to Tm, against 0.5% too large with Y, La or Lu.", "The gap in r²SCAN+rVV10 is usually too narrow, but the 4f levels that are left out, above all Pr's and Tb's, can really lie inside a wide gap, and make the real one narrower still."], "structure": {"cell": {"a": 7.59, "c": 13.331}, "sites": [["K", "2b", 0, 0, 0], ["Sr", "2c", "1/3", "2/3", 0.25], ["Tb", "2d", "2/3", "1/3", 0.25], ["Br", "12i", 0.0229, 0.3745, 0.6283]], "relaxed_in": "r²SCAN+rVV10", "before_relaxation": {"source": "a calculated one from the Alexandria database", "space_group": "P-31c", "cell": {"a": 7.708, "c": 14.09}, "sites": [["K", "2b", 0, 0, 0], ["Sr", "2c", "1/3", "2/3", 0.25], ["Tb", "2d", "2/3", "1/3", 0.25], ["Br", "12i", 0.0236, 0.3771, 0.6341]]}}, "values": {"formation_energy_eV_per_atom": -2.187, "energy_above_hull_meV_per_atom": 38, "band_gap_eV": 4.91, "gap_is_direct": false, "least_direct_gap_eV": 4.98, "density_g_per_cm3": 3.82, "volume_Å3_per_atom": 36.95, "magnetic_order_without_4f_moments": "none", "dimensions_of_bonding": 3, "is_polar": false, "nearest_neighbours_Å": {"Tb–Br": 2.81, "Sr–Br": 3.03, "K–Br": 3.25}, "neighbours": {"K": "6 Br at 3.25 Å [KBr₆ octahedron, angles 85 to 95°]", "Sr": "6 Br at 3.03 Å [SrBr₆ octahedron, angles 79 to 94°]", "Tb": "6 Br at 2.81 Å [TbBr₆ octahedron, angles 87 to 94°]", "Br": "1 Tb at 2.81 Å, 1 Sr at 3.03 Å and 1 K at 3.25 Å"}, "lowest_mixture_of_other_formulas": [{"formula": "K2TbBr5", "space_group": "Pnma", "share_of_atoms": 0.444, "formation_energy_eV_per_atom": -2.116, "structure_is_by_analogy": true}, {"formula": "SrBr2", "space_group": "P4/n", "share_of_atoms": 0.333, "formation_energy_eV_per_atom": -2.424, "structure_is_from": "the Materials Project"}, {"formula": "TbBr3", "space_group": "Cmcm", "share_of_atoms": 0.222, "formation_energy_eV_per_atom": -2.144, "structure_is_by_analogy": true}], "energy_above_that_mixture_meV_per_atom": 38}, "notes_on_the_results": {"notes": ["Through its 6 Br, Sr shares edges with 3 Tb. Through its 6 Br, Tb shares edges with 3 Sr. That count leaves out K.", "The formation energy is relative to bcc K, fcc Sr (ferromagnetic in r²SCAN+rVV10, unlike the real metal; the moments lower that metal by about 8 meV per Sr atom), hcp Tb (taken without spin, though weak 5d moments would lower that metal by about 20 meV per atom in r²SCAN with 4f frozen) and solid Br₂.", "No moments survive from a start with parallel spins.", "The band gap is indirect, from Γ to M. The least direct gap lies at M."], "on_the_method": {"known_error": "On compounds with a large volume per atom in our tests, it missed measured formation enthalpies by 0.06 eV per atom and volumes by 1.7% on average. Its competing phases and elements may have used any of our builds. Put on one zero, their energies agreed within 0.13 meV per atom in nine of ten, but about one magnetic run in fifty ended in another state."}}, "run_times": {"relaxation_and_ground_state": ["The learned potential PET-OMat, first guess at the structure, which DFT may not use (18 atoms): 11 s on 4 vCPUs (AMD EPYC).", "Our DFT code, r²SCAN+rVV10 single point (18 atoms, 18 k-points, spin-polarised): 25 s on 4 vCPUs (Intel Xeon).", "Our DFT code, r²SCAN+rVV10 relaxation, 3 runs (18 atoms): from 10 s (75 k-points, 2 steps) to 15 s (18 k-points, 2 steps) on 16 vCPUs (Intel Xeon), summing to 40 s.", "Our DFT code, r²SCAN+rVV10 single point with band energies, 2 runs (18 atoms, 18 k-points): 12 s (bands at 19 k-points) and 14 s (bands at 16 k-points) on 16 vCPUs (Intel Xeon).", "Our DFT code, r²SCAN+rVV10 single point with band energies (18 atoms, 18 k-points, bands at 8 k-points): 31 s on 4 vCPUs (Intel Xeon).", "Together these used 22 vCPU-minutes."]}}